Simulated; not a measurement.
{"formula": "CdGeAsP", "space_group": "I2_12_12_1", "property": "band gap under pressure", "method": {"name": "r²SCAN, from cells of slightly less and more volume with the shape and atoms relaxed, at 0 K", "program": "dft", "known_error": "In our tests of r²SCAN on nine mostly stiff crystals without moments, the gap's dE/d ln V was on average 1.0 eV from the measured one and its dE/dP 7 meV per GPa, though a soft crystal's error per GPa can be many times that."}, "values": {"gap_slope_with_pressure_meV_per_GPa": 91.4, "gap_slope_with_log_volume_eV": -6.15, "least_direct_gap_slope_with_log_volume_eV": -6.15, "hydrostatic_bulk_modulus_GPa": 67.3}, "structure": {"cell": {"a": 5.822, "b": 5.905, "c": 11.08}, "sites": [["Cd", "4c", 0, 0.25, 0.1162], ["Ge", "4c", 0, 0.25, 0.622], ["As", "4a", 0.2748, 0, 0.25], ["P", "4b", 0.25, 0.5369, 0]], "relaxed_in": "r²SCAN", "starting_structure": "a calculated one from the Materials Project"}, "ground_state": {"method": "r²SCAN", "program": "dft", "energy_above_hull_meV_per_atom": 6, "band_gap_eV": 0.67, "magnetic_order": "none"}, "notes_on_the_results": {"notes": ["With 2% less and more volume (steps of 0.02 in ln V), and the shape and atoms relaxed, the pressure changes by +1.41 and −1.28 GPa, which is a bulk modulus of 67.3 GPa. Each 1% of volume changes a by 0.33%, b by 0.30% and c by 0.37%.", "The r²SCAN gap changes by +124 meV when squeezed and by −122 meV when stretched, so dE/d ln V is −6.15 eV and dE/dP is 91.4 meV per GPa.", "The gap stays direct, so the least direct gap has nearly the same slope.", "The remaining notes are on the crystal's structure and ground state.", "At its size, the gap in r²SCAN is typically 20 to 40% too narrow, by our tests, and can be under half the real one."]}, "run_times": {"this_property": ["r²SCAN relaxation in a fixed cell, 6 runs (8 atoms, 200 k-points): from 10 s (3 steps) to 44 s (5 steps) on 16 vCPUs (AMD EPYC), summing to 2.0 min.", "r²SCAN single point with band energies, 3 runs (8 atoms, 128 k-points, bands at 35 k-points): 13 to 23 s each on 4 vCPUs, summing to 59 s.", "Together these used 36 vCPU-minutes."]}}